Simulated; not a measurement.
{"material": "amorphous Si₃₇B₃₅H₂₈ at 2.081 g/cm³", "family": "covalent amorphous films", "design": {"base": "Si", "second": "H", "second_percent": 28, "third": "B", "third_percent": 35, "fourth": null, "fourth_percent": 0, "packing": 96}, "nominal_atomic_percent": {"B": 35.0, "H": 28.0, "Si": 37.0}, "method": "One cell of this glass, which learned potentials quenched from the melt and DFT then relaxed. One cell's values scatter about the glass's. Springs hindered gas molecules from forming while it was hot, and where there is Si they also hinder any O from bonding to C or H. The density is an input. So fast a quench leaves far more dangling bonds than a real film has, and the composition may really crystallise or unmix. VASP then calculated the cells in r²SCAN+rVV10 at one k-point, without spin. A cell counts as relaxed if no force is over 0.15 eV/Å. A learned potential proposes how the ions follow a strain or a field, and directions in which it slides are pinned. That can leave one cell's modulus a fifth too high. The moduli are Voigt's averages, an upper bound. Neighbours are counted within 0.4 Å of the sum of their covalent radii but not across four-membered rings, and their means are over the atoms other than hydrogen. The mean bond length averages each kind of bond's median, and leaves out bonds to hydrogen. The formation energy is from the elements' crystals and molecules, whose runs had their own cutoff and k-meshes, with no correction. The electrons' responses are plain r²SCAN's. The spectrum is of independent electrons on a finer mesh, with the empty bands raised by HSE06's shift. The index is at 633 nm, from ε∞ in a finite field, with that spectrum's dispersion. A defect's absorption can pull a cell's index below √ε∞.", "check_against_measurements": {"summary": "Against measurements on deposited films, at their measured densities, this method's mean error, and its root-mean-square error in a change, were: Young's modulus 15% high and 31% (9 cases, and 4 with no value); index 31% high and 76% (10 cases, and 7 with no value); dielectric constant κ 4% low and 23% (13 cases, and 1 with no value). Over amorphous materials of all sorts, they were 1% high and 2% for 50 bond lengths, and 1% high and 13% for 53 coordination numbers. The index did no better than predicting no change. No formation energy or thermal conductivity was compared.", "properties": {"Young's modulus": {"bar": "missed, with an error in a change of 31%, against a bar of 22% and 143% for predicting no change", "least_change_taken_as_resolved": "37%"}, "dielectric constant κ": {"bar": "missed, with an error in a change of 23%, against a bar of 15% and 40% for predicting no change", "least_change_taken_as_resolved": "27%"}, "mean bond length": {"bar": "missed, with an error in a change of 2.7% among films, against a bar of 2% and 22% for predicting no change", "least_change_taken_as_resolved": "4%"}, "mean coordination number": {"bar": "missed, with an error in a change of 13% (15% among films), against a bar of 10% and 69% for predicting no change", "least_change_taken_as_resolved": "17%"}}, "failed": {"refractive index": "an error in a change of 76%, against a bar of 3.5% and 18% for predicting no change"}}, "atoms_in_the_cell": {"B": 44, "H": 34, "Si": 46}, "density_g_per_cm3": 2.081, "youngs_modulus_gpa": 107.126, "mean_coordination": 5.067, "mean_bond_length_angstrom": 2.023, "formation_energy_ev_per_atom": 0.122, "pressure_gpa": 2.731, "bulk_modulus_gpa": 73.97, "shear_modulus_gpa": 42.557, "hse06_gap_between_levels_at_gamma_ev": 0.854, "failures": ["It gave no response to a field. Its ε∞ was very uneven or far too large, as a level in the gap can make it, and is left out."], "structure_from_the_learned_potential": {"cubic_cell_side_angstrom": 11.287, "positions_angstrom": {"B": [[2.083, 7.593, 7.345], [8.043, 6.188, 8.661], [1.809, 3.009, 3.03], [2.077, 10.007, 0.404], [9.723, 7.06, 9.001], [9.649, 5.364, 9.178], [3.276, 5.383, 5.036], [3.672, 5.247, 7.874], [4.593, 5.163, 6.194], [4.191, 6.704, 5.523], [2.891, 9.243, 3.083], [4.119, 10.34, 2.487], [8.981, 7.32, 0.51], [6.807, 5.498, 9.926], [2.065, 6.187, 8.365], [10.153, 6.349, 10.704], [1.892, 4.768, 7.429], [3.52, 7.101, 8.221], [0.984, 10.528, 10.525], [9.536, 8.115, 10.343], [2.881, 7.797, 2.032], [3.157, 4.246, 6.366], [8.281, 7.985, 9.13], [3.605, 10.803, 0.815], [8.16, 4.508, 9.47], [8.901, 5.643, 0.683], [4.774, 6.622, 7.134], [2.391, 8.273, 0.404], [2.343, 6.882, 5.611], [1.158, 6.228, 6.856], [1.768, 5.08, 5.738], [2.416, 10.636, 2.083], [3.628, 9.374, 11.091], [7.321, 6.501, 0.152], [9.4, 4.593, 10.691], [6.889, 7.187, 9.756], [4.106, 8.012, 0.765], [11.231, 5.447, 3.129], [1.659, 9.037, 1.825], [4.402, 8.576, 2.411], [4.852, 9.594, 1.06], [7.878, 8.096, 10.778], [3.611, 7.808, 6.633], [7.7, 4.693, 11.145]], "H": [[0.82, 0.417, 10.379], [7.973, 3.52, 8.841], [5.61, 4.604, 5.982], [9.777, 5.476, 6.495], [7.729, 6.062, 7.509], [1.59, 6.131, 9.449], [10.501, 7.386, 8.177], [1.417, 8.543, 7.575], [8.083, 8.889, 8.394], [3.897, 7.563, 9.236], [0.549, 6.557, 3.225], [1.771, 7.553, 10.981], [2.64, 9.255, 4.239], [10.131, 3.676, 10.912], [3.5, 5.737, 10.97], [5.837, 7.649, 9.494], [1.11, 9.88, 9.416], [6.518, 6.649, 1.012], [3.284, 5.169, 3.869], [2.649, 6.727, 2.49], [0.01, 6.325, 11.034], [10.423, 4.843, 8.443], [4.716, 7.122, 0.309], [1.272, 3.923, 8.002], [6.051, 3.267, 7.587], [0.53, 8.79, 2.095], [0.016, 6.469, 6.78], [3.946, 8.981, 6.243], [5.709, 5.119, 9.714], [4.163, 4.598, 8.741], [7.442, 9.177, 11.217], [5.881, 6.899, 7.406], [1.866, 7.495, 4.728], [4.921, 7.335, 4.727]], "Si": [[10.369, 9.927, 10.549], [7.773, 4.882, 4.261], [8.822, 1.167, 3.845], [4.982, 10.065, 7.074], [7.48, 0.593, 8.283], [7.249, 10.219, 6.59], [6.612, 2.138, 6.817], [5.109, 0.421, 3.602], [7.145, 10.864, 4.253], [5.689, 7.364, 3.274], [6.467, 10.409, 0.301], [2.934, 4.626, 0.448], [8.955, 6.347, 5.639], [3.718, 3.688, 2.481], [8.273, 2.867, 5.336], [0.678, 4.086, 4.408], [8.813, 2.716, 2.075], [4.732, 0.901, 5.912], [5.263, 2.05, 1.884], [0.667, 10.712, 6.698], [5.71, 0.314, 9.765], [5.8, 5.007, 2.976], [7.896, 0.367, 1.609], [0.996, 4.521, 1.724], [9.257, 8.284, 2.205], [10.735, 11.168, 3.52], [9.869, 10.447, 1.498], [8.679, 8.606, 5.818], [7.575, 8.642, 3.738], [4.129, 9.987, 9.211], [10.58, 2.657, 5.796], [9.8, 1.48, 0.368], [9.51, 0.614, 9.46], [2.106, 10.872, 8.548], [10.983, 1.383, 7.769], [10.791, 9.388, 5.096], [0.707, 2.287, 1.109], [2.423, 2.592, 10.734], [1.237, 1.226, 5.328], [6.832, 3.666, 1.348], [10.397, 7.233, 3.933], [1.872, 1.889, 8.541], [1.497, 0.925, 2.973], [2.969, 2.274, 6.507], [9.396, 4.993, 2.512], [4.21, 1.228, 0.029]]}}, "structure_relaxed_by_dft": {"cubic_cell_side_angstrom": 11.287, "positions_angstrom": {"B": [[2.123, 7.639, 7.308], [8.046, 6.245, 8.7], [1.852, 3.004, 3.109], [2.086, 9.952, 0.369], [9.738, 7.04, 9.049], [9.639, 5.366, 9.207], [3.318, 5.447, 5.007], [3.656, 5.256, 7.852], [4.629, 5.184, 6.184], [4.282, 6.74, 5.492], [2.844, 9.223, 3.074], [4.106, 10.273, 2.468], [8.979, 7.306, 0.548], [6.78, 5.586, 9.937], [2.071, 6.214, 8.333], [10.128, 6.312, 10.736], [1.885, 4.818, 7.374], [3.544, 7.094, 8.206], [1.02, 10.515, 10.487], [9.548, 8.148, 10.379], [2.812, 7.746, 2.049], [3.176, 4.286, 6.332], [8.319, 8.049, 9.175], [3.633, 10.722, 0.784], [8.11, 4.51, 9.488], [8.868, 5.649, 0.693], [4.823, 6.635, 7.136], [2.354, 8.203, 0.406], [2.385, 6.947, 5.571], [1.177, 6.298, 6.815], [1.8, 5.159, 5.684], [2.422, 10.598, 2.034], [3.625, 9.266, 11.085], [7.307, 6.543, 0.166], [9.319, 4.55, 10.703], [6.884, 7.255, 9.79], [4.056, 7.905, 0.796], [11.256, 5.517, 3.088], [1.622, 9.016, 1.8], [4.346, 8.495, 2.447], [4.837, 9.455, 1.074], [7.908, 8.162, 10.806], [3.666, 7.842, 6.627], [7.654, 4.681, 11.134]], "H": [[0.801, 0.406, 10.336], [7.898, 3.542, 8.825], [5.64, 4.61, 5.954], [9.771, 5.407, 6.567], [7.722, 6.136, 7.552], [1.555, 6.179, 9.401], [10.532, 7.372, 8.234], [1.484, 8.597, 7.584], [8.168, 8.971, 8.445], [3.933, 7.56, 9.221], [0.585, 6.605, 2.979], [1.728, 7.489, 10.983], [2.563, 9.285, 4.228], [10.033, 3.613, 10.962], [3.519, 5.651, 10.983], [5.85, 7.764, 9.512], [0.985, 9.867, 9.388], [6.519, 6.702, 1.044], [3.331, 5.221, 3.833], [2.551, 6.683, 2.514], [11.269, 6.258, 11.077], [10.409, 4.825, 8.472], [4.665, 6.988, 0.372], [1.194, 3.99, 7.889], [6.014, 3.236, 7.529], [0.476, 8.817, 2.065], [0.028, 6.531, 6.752], [3.911, 9.022, 6.168], [5.681, 5.217, 9.693], [4.127, 4.585, 8.714], [7.682, 9.319, 11.249], [5.927, 6.937, 7.423], [1.905, 7.554, 4.686], [5.18, 7.411, 4.903]], "Si": [[10.405, 9.949, 10.551], [7.828, 4.868, 4.295], [8.809, 1.101, 3.784], [4.955, 9.996, 7.081], [7.458, 0.54, 8.264], [7.228, 10.175, 6.554], [6.57, 2.076, 6.791], [5.076, 0.373, 3.58], [7.104, 10.81, 4.235], [5.647, 7.313, 3.327], [6.442, 10.283, 0.353], [2.953, 4.577, 0.521], [9.023, 6.312, 5.667], [3.773, 3.672, 2.602], [8.254, 2.798, 5.301], [0.67, 4.153, 4.411], [8.802, 2.746, 2.102], [4.672, 0.845, 5.898], [5.283, 2.014, 1.87], [0.694, 10.801, 6.735], [5.738, 0.212, 9.778], [5.846, 4.971, 3.053], [7.796, 0.415, 1.588], [0.966, 4.479, 1.72], [9.267, 8.293, 2.24], [10.754, 11.159, 3.551], [9.846, 10.482, 1.51], [8.69, 8.562, 5.828], [7.561, 8.58, 3.761], [4.114, 9.919, 9.226], [10.577, 2.759, 5.795], [9.681, 1.449, 0.344], [9.511, 0.594, 9.409], [2.111, 10.935, 8.619], [11.012, 1.464, 7.804], [10.831, 9.402, 5.162], [0.724, 2.261, 1.083], [2.48, 2.551, 10.75], [1.143, 1.31, 5.269], [6.812, 3.673, 1.353], [10.49, 7.262, 3.976], [1.912, 1.937, 8.528], [1.49, 0.908, 2.861], [2.948, 2.312, 6.438], [9.428, 5.007, 2.517], [4.264, 1.164, 0.009]]}}, "run_times": ["melt and quenches on learned NEPs in LAMMPS, and an anneal on PET-MAD-S 1.6, 6 runs (123 to 124 atoms): 3,327 to 12,253 s each on 4 vCPUs (AMD EPYC, Intel Xeon).", "r²SCAN+rVV10 relaxation in VASP, 6 runs (123 to 124 atoms): 382 to 708 s each on 16 vCPUs (AMD EPYC, Intel Xeon).", "r²SCAN response to a field in VASP, 4 runs (123 to 124 atoms): 890 to 1,512 s each on 16 vCPUs (AMD EPYC, Intel Xeon).", "r²SCAN+rVV10 force constants in VASP, 3 runs (123 to 124 atoms): 421 to 599 s each on 16 vCPUs (AMD EPYC, Intel Xeon).", "r²SCAN+rVV10 elastic constants in VASP, 6 runs (123 to 124 atoms): 667 to 4,005 s each on 16 vCPUs (AMD EPYC).", "HSE06 levels in VASP, 4 runs (123 to 124 atoms): 74 to 81 s each on 16 vCPUs (AMD EPYC).", "r²SCAN optical spectrum in VASP, 4 runs (123 to 124 atoms): 246 to 402 s each on 16 vCPUs (AMD EPYC).", "r²SCAN+rVV10 force constants in VASP, with no result: 348 s on 16 vCPUs (AMD EPYC)."]}